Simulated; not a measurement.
{"formula": "Mg3FeO4", "space_group": "P-1", "property": "orbital make-up of the electronic states", "method": {"name": "r²SCAN+U (U = 2.5 eV on Fe), with Löwdin's projections of the states", "program": "our DFT code", "known_error": "In our tests on eleven compounds of Cr to Ni, VASP's U, which acts on other orbitals than our DFT code's, gave the d states 1 to 9 points more of the valence edge, in one made the lowest empty state another band's, and moved the d states' centre up by up to 0.4 eV and the anion's p down by up to 0.6 in the five where those were compared, while another choice of orbitals often changes a share by 10 to 60% of itself."}, "notes": ["Our DFT code projects the states on free atoms' orbitals, made orthogonal by Löwdin's method, and our own script averages over energy, so counts and shares are approximate.", "A shell's centre is the mean energy of the middle 80% of its filled states, over all its element's atoms, and its marks are the means around their 10% and 90% points. Its count includes its share of the bonds, so a formally empty shell has one too.", "What a shell has below the lowest energy that is counted, as in the 2s bands of N, O and F, is left out, so its count can be short.", "Energies are from the valence-band top, and states are counted down to −12 eV. A shell may have gaps between its marks, so its centre is a mean and needn't be a level. Weight in a distant band can pull a mark far out, and the centre too.", "The U lowers the filled states of the shell that it acts on and raises the empty ones, so these figures depend on its size.", "The shares of the highest filled and the lowest empty state are means over any states that are degenerate with them. Those within 0.3 eV can differ, since a flatter band nearby can outweigh that state.", "The rest of the states lies in shells that aren't named, such as most elements' outer s, or in no orbital, as between the atoms. At the lowest empty state it is so large that the named shells are a poor description. Most metals' empty p shells aren't projected on, so their neighbours' counts and shares take in part of that weight.", "The remaining notes are on the crystal's structure and ground state.", "In our tests on oxides, the gap in r²SCAN with a U missed measured ones by 0.5 eV on average, and was about as often too wide as too narrow.", "r²SCAN+U can choose the wrong magnetic order, or give one to a crystal that really has none.", "With a U, an order of the d orbitals can distort a crystal far more than it really does."], "caution": "The crystal's structure or ground state is in some doubt; see the notes after the results.", "values": {"filled_shells": {"Fe 3d": {"electrons_per_atom": 6.2, "centre_eV": -3.5, "lower_mark_eV": -6.3, "upper_mark_eV": -0.4}, "O 2p": {"electrons_per_atom": 5.5, "centre_eV": -4.09, "lower_mark_eV": -6.2, "upper_mark_eV": -2.3}}, "shares_within_0.3_eV_of_the_valence_band_top_percent": {"Fe 3d": 87, "O 2p": 12, "the rest": 1}, "shares_within_0.3_eV_of_the_conduction_band_bottom_percent": {"Fe 3d": 91, "O 2p": 5, "the rest": 4}, "shares_of_the_highest_filled_state_percent": {"Fe 3d": 87, "O 2p": 11, "the rest": 1}, "shares_of_the_lowest_empty_state_percent": {"Fe 3d": 44, "O 2p": 3, "the rest": 54}}, "structure": {"cell": {"a": 2.995, "b": 4.239, "c": 6.015, "alpha": 90.36, "beta": 90.79, "gamma": 90.31}, "sites": [["Mg", "1a", 0, 0, 0], ["Mg", "2i", 0.4996, 0.5022, 0.2481], ["Fe", "1b", 0, 0, 0.5], ["O", "1c", 0, 0.5, 0], ["O", "1g", 0, 0.5, 0.5], ["O", "2i", 0.4896, 0.9971, 0.7593]], "relaxed_in": "r²SCAN+U (U = 2.5 eV on Fe)", "starting_structure": "a calculated one from the Open Quantum Materials Database"}, "ground_state": {"method": "r²SCAN+U", "program": "our DFT code", "energy_above_hull_meV_per_atom": 14, "magnetic_order": "antiferromagnetic"}, "notes_on_the_results": {"notes": ["The remaining notes are on the crystal's structure and ground state.", "The crystal's structure is within 0.1 Å of space group P2/m.", "The crystal's relaxation began in space group Pmmm with 8 atoms in the primitive cell, and didn't keep that symmetry.", "The lowest calculated mixture of competing phases rests on the fitted energy of Fe, with which that metal's compounds are usually off by 0.1 eV for each of its atoms, and seldom by over 0.3. Alloys and other metal-rich compounds of Fe are left out in r²SCAN+U, and one of them might lower the mixture.", "The electrons with a U may settle in several states, and this is the lowest that a search found in this cell."]}, "run_times": {"this_property": ["Our DFT code, r²SCAN+U single point with density of states (16 atoms, 144 k-points, 1,216-point k-mesh for the density of states, spin-polarised): 42 s on 16 vCPUs (AMD EPYC)."]}}